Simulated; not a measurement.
{"formula": "La3TiP5", "space_group": "P6_3/mcm", "property": "Bader charges", "method": {"name": "r²SCAN, with Bader's analysis of the density", "program": "our DFT code", "known_error": "In our tests on over 100 crystals, our DFT code's and VASP's mean charges of an element differed by 0.01 e in the median, and by about 0.3 e at most, in perchlorates, where our DFT code's match a calculation with all the electrons."}, "notes": ["Sites are numbered by element in the order of the structure's list, and are given only where an element's atoms differ by 0.05 e or more.", "A Bader charge is not an oxidation state: in a salt it's usually smaller, and in an alloy it also counts how the atoms share the space.", "Our own script averages the atoms' charges, and gives any maximum of the density on a bond between two like atoms of a non-metal or metalloid to those atoms.", "Electrons between the atoms, as in an electride, count as an atom's unless the density has a maximum there."], "structure": {"cell": {"a": 8.792, "c": 5.79}, "sites": [["La", "6g", 0.3802, 0, 0.25], ["Ti", "2b", 0, 0, 0], ["P", "4d", "1/3", "2/3", 0], ["P", "6g", 0.7629, 0, 0.25]], "relaxed_in": "r²SCAN", "starting_structure": "a calculated one from the Open Quantum Materials Database"}, "values": {"mean_charges_e": {"La": 1.65, "Ti": 1.53, "P": -1.29}, "charges_of_unlike_sites_e": {"P1": -1.15, "P2": -1.39}, "mean_basin_volumes_Å3": {"La": 20.4, "Ti": 9.6, "P": 24.6}}, "ground_state": {"method": "r²SCAN", "program": "our DFT code", "energy_above_hull_meV_per_atom": 89, "magnetic_order": "none"}, "run_times": {"this_property": ["Our DFT code, r²SCAN single point with Bader charges (18 atoms, 324 k-points): 12 s on 16 vCPUs (AMD EPYC)."]}}